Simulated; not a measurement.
{"formula": "AgAu5Zn6", "space_group": "Immm", "property": "orbital make-up of the electronic states", "method": {"name": "r²SCAN, with Löwdin's projections of the states", "program": "our DFT code", "known_error": "In our tests on 61 crystals, our DFT code and VASP agreed within 0.05 eV on a centre and 1 point on a share nine times in ten, but another choice of orbitals often changes a share by 10 to 60% of itself, and typically moves a centre by 0.1 eV, or by 0.3 for an early metal's d and 0.7 for a metal's p."}, "notes": ["Our DFT code projects the states on free atoms' orbitals, made orthogonal by Löwdin's method, and our own script averages over energy, so counts and shares are approximate.", "A shell's centre is the mean energy of the middle 80% of its filled states, over all its element's atoms, and its marks are the means around their 10% and 90% points. Its count includes its share of the bonds, so a formally empty shell has one too.", "In our tests against measurement (in arXiv:1505.05245 and arXiv:2007.11150), r²SCAN put the d states of Zn and Cd 1.6 to 3.2 eV too high.", "Energies are from the Fermi level, and states are counted down to −12 eV, or −17 for Zn 3d. A shell may have gaps between its marks, so its centre is a mean and needn't be a level. Weight in a distant band can pull a mark far out, and the centre too.", "Densities of states are of both spins, and are converged to about 5%, except beside narrow peaks and in dips. Those at the Fermi level are averaged over about 0.1 eV, so beside a steep edge they take in its tail.", "These states are calculated without spin–orbit coupling, which would split Au 5d."], "caution": "Some of these results are doubtful; see the notes after them.", "structure": {"cell": {"a": 4.402, "b": 6.453, "c": 13.192}, "sites": [["Ag", "2a", 0, 0, 0], ["Au", "2d", 0.5, 0, 0.5], ["Au", "4i", 0, 0, 0.3291], ["Au", "4j", 0.5, 0, 0.1582], ["Zn", "4h", 0, 0.24, 0.5], ["Zn", "8l", 0, 0.2549, 0.1684]], "relaxed_in": "r²SCAN", "starting_structure": "a calculated one from the Alexandria database"}, "values": {"filled_shells": {"Ag 4d": {"electrons_per_atom": 9.9, "centre_eV": -5.37, "lower_mark_eV": -6.9, "upper_mark_eV": -4.2}, "Au 5d": {"electrons_per_atom": 9.8, "centre_eV": -5.18, "lower_mark_eV": -7.2, "upper_mark_eV": -3.8}, "Zn 3d": {"electrons_per_atom": 10.0, "centre_eV": -7.93, "lower_mark_eV": -8.3, "upper_mark_eV": -6.9}}, "states_at_the_fermi_level_per_eV_per_atom": 0.21, "mean_states_per_eV_per_atom_in_ranges_from_the_fermi_level": {"−1.5 to 0 eV": 0.25, "−0.3 to 0 eV": 0.22, "0 to 0.3 eV": 0.23, "0 to 1.5 eV": 0.21}, "shares_at_the_fermi_level_percent": {"Au 5d": 10, "Ag 4d": 1, "Zn 3d": 1, "the rest": 88}, "states_at_the_fermi_level_per_eV_per_atom_of_its_element": {"Ag 4d": 0.03, "Au 5d": 0.049, "Zn 3d": 0.004}}, "ground_state": {"method": "r²SCAN", "program": "our DFT code", "energy_above_hull_meV_per_atom": 7, "magnetic_order": "none"}, "notes_on_the_results": {"notes": ["Within 1.5 eV of the Fermi level the density of states, per eV and atom and averaged over about 0.1 eV, is highest (0.29) at the lower end of that range. Within 1.5 eV of the Fermi level it is lowest (0.20) at +0.90 eV.", "The rest of the states lies in shells that aren't named, such as most elements' outer s, or in no orbital, as between the atoms. At the Fermi level it is so large that the named shells are a poor description. Most metals' empty p shells aren't projected on, so their neighbours' counts and shares take in part of that weight."]}, "run_times": {"this_property": ["Our DFT code, r²SCAN single point with density of states (12 atoms, 9×9×9 k-mesh, 16×16×16 k-mesh for the density of states): 64 s on 16 vCPUs (AMD EPYC)."]}}